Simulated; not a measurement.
{"property": "adsorption energy beyond DFT", "adsorbate": "AlMe2Cl", "adsorbate_name": "chlorodimethylaluminium", "adsorbate_formula": "C2H6AlCl", "surface": "bare C54-TiSi₂(001)", "series": ["Adsorption of the methylaluminium chlorides on bare C54-TiSi₂(001), changing the number of Cl", "Adsorption of compounds of Al on bare C54-TiSi₂(001), changing the ligands", "Adsorption of AlMe2Cl on bare silicides and aluminides, changing the compound"], "definition": "The energy of the slab with one adsorbate, less those of the relaxed clean slab and the free adsorbate, so that a negative one means binding. It has no zero-point, thermal or spin–orbit term.", "slab": "The slab was cut from the bulk crystal, with 4 atomic layers. The lowest 2 are held at the bulk's places. Its cell has 32 Ti and 64 Si, and one adsorbate on one side, which is 0.64 per nm².", "structures": "A value beyond DFT is from single points on r²SCAN+rVV10's lattice and structures, and not at its own minimum. The structure with the adsorbate is the lowest found in which it stays whole, from poses that learned potentials proposed. Its Cl is bonded to 1 Ti of the surface; 1 of its C is bonded to 1 Ti of the surface; its Al is bonded to 1 Si and 1 Ti of the surface; 1 of its H is bonded to 1 Ti of the surface.", "methods": {"RPA": "Exact exchange and the RPA's correlation on PBEsol's orbitals, with PAW, cutoffs of 570 eV for the orbitals and 200 eV for the response, and the DFT code's own corrections for that cutoff and for the mesh. It takes the whole slab, without spin, in a cell 24 Å high, with a shifted 2×2 mesh, and the free adsorbate in a box. The slab has Fermi–Dirac smearing of 0.1 eV.", "the functionals": "Plane-wave PAW DFT, with a dipole correction and Gaussian smearing of 0.2 eV, extrapolated to none. r²SCAN+rVV10 relaxed the slabs at a cutoff of 570 eV with a shifted 2×2 mesh, and their energies are single points with a Γ-centred 3×3 mesh. rev-vdW-DF2, vdW-DF2 and optB88-vdW each relaxed the lowest structure and its references again, with no search of its own (so a looser form may be lower in it) and with the slab scaled to its own lattice, at 510 eV (570 for vdW-DF2 and optB88-vdW). The free adsorbate is in a box, at Γ with 0.01 eV of smearing, relaxed from a conformer that the learned potential OrbMol chose. The DFT code's cutoffs are the middle of a smooth edge, and its single points have its search for lower electronic states. The slab's runs have no spin."}, "known_errors": {"beyond DFT": "This sort of face and adsorbate is unchecked against measurements. In tests of convergence alone, a finer mesh or a higher response cutoff moved the RPA by 0.01 eV (1%) on average.", "the functionals": "This sort of face wasn't checked against measurements. On others r²SCAN+rVV10 mostly bound small adsorbates too strongly, with mean errors of 23% for atoms, radicals and CO on bare metals, 31% for other molecules there and 41% on bare conducting compounds. Against the RPA on its own structures, on Cu, Ru, Mo and TiN, r²SCAN+rVV10 bound molecules more strongly by 0.42 eV on average (44%, in 38 cases), and atoms and radicals by 0.45 eV (12%, in 17). rev-vdW-DF2 did so by 21% and 13%. In 70 random cases, two searches that were at least as thorough as this one differed by over 0.05 eV in five (by up to 1.2 eV, or about 50%), and in a sixth only one of them found a minimum with the molecule whole. So a lower structure is missed in a few per cent or more. In 25 cases, 1.3 to 2 times the area moved the energy by 0.02 eV on average (1%), and 0.19 at most. On ten metallic faces two more held layers moved CO's and O's energies by 0.06 eV on average (2%), and by 0.13 at most."}, "notes": ["This four-layer slab takes a slight (2×1) distortion, which is calculated and not a measured one.", "The energies count from a single molecule, but its vapour can be largely dimers or larger clusters, from which it would bind less strongly.", "The energies here count from a higher, metastable form.", "In r²SCAN+rVV10 the search also met a lower product of a reaction, so the whole adsorbate is at best metastable."], "adsorption_energy_eV": {"RPA": -1.78, "r²SCAN+rVV10": -2.2, "rev-vdW-DF2": -2.06}, "agreement": "All the methods agree on the sign.", "structure": {"about": "In Å, from the slab's nearest atom, with z along the outward normal.", "cell_ang": [[12.547, 0.0, 0.0], [-1.763, 12.492, 0.0], [0.0, 0.0, 27.0]], "adsorbate": ["Al 1.93 -0.57 2.15", "C -0.07 -0.35 2.46", "H -1.00 -0.36 1.87", "H -0.12 0.56 3.07", "H -0.22 -1.21 3.11", "C 2.91 0.39 3.54", "H 2.64 0.05 4.55", "H 2.70 1.46 3.50", "H 3.99 0.26 3.43", "Cl 2.68 -2.77 2.40"], "nearest_atoms_of_the_slab": ["Ti 0.00 0.00 0.00", "Si 2.75 -0.35 -0.15", "Ti 3.41 -3.08 0.00", "Si -2.79 0.71 -0.18", "Si -1.95 -2.43 -0.16", "Si 0.56 -2.50 -0.23", "Si 1.73 2.06 -0.15", "Si -0.98 2.74 -0.04", "Si 1.75 -5.45 -0.18", "Ti 4.59 1.54 -0.19"]}, "run_times": ["the RPA on PBEsol's orbitals, in the DFT code, 2 runs (96 to 106 atoms): 2,400 to 2,586 s each on one H100.", "the RPA on PBEsol's orbitals, for the free adsorbate, in the DFT code (10 atoms): 28 s on one H100."]}